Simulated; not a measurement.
{"formula": "Ti6Sn5", "space_group": "Immm", "property": "Bader charges", "method": {"name": "r²SCAN, with Bader's analysis of the density", "program": "our DFT code", "known_error": "In our tests on over 100 crystals, our DFT code's and VASP's mean charges of an element differed by 0.01 e in the median, and by about 0.3 e at most, in perchlorates, where our DFT code's match a calculation with all the electrons."}, "notes": ["Sites are numbered by element in the order of the structure's list, and are given only where an element's atoms differ by 0.05 e or more.", "A Bader charge is not an oxidation state: in a salt it's usually smaller, and in an alloy it also counts how the atoms share the space.", "Our own script averages the atoms' charges, and gives any maximum of the density on a bond between two like atoms of a non-metal or metalloid to those atoms.", "Electrons between the atoms, as in an electride, count as an atom's unless the density has a maximum there.", "The values leave out spin–orbit coupling.", "The remaining notes are on the crystal's structure and ground state.", "A real form can lie above another if it is made at high pressure or temperature. DFT can also misrank two forms, as r²SCAN puts rutile above anatase, and hcp Co above bcc."], "caution": "The crystal's structure or ground state is in some doubt; see the notes after the results.", "structure": {"cell": {"a": 5.707, "b": 9.091, "c": 16.575}, "sites": [["Ti", "4e", 0.2344, 0, 0], ["Ti", "4i", 0, 0, 0.3428], ["Ti", "8k", 0.25, 0.25, 0.25], ["Ti", "8l", 0, 0.2714, 0.0859], ["Sn", "4f", 0.2547, 0.5, 0], ["Sn", "4i", 0, 0, 0.1695], ["Sn", "4j", 0.5, 0, 0.2929], ["Sn", "8l", 0, 0.3074, 0.3954]], "relaxed_in": "r²SCAN", "starting_structure": "a measured one from the Crystallography Open Database"}, "values": {"mean_charges_e": {"Ti": 0.91, "Sn": -1.09}, "charges_of_unlike_sites_e": {"Ti1": 0.71, "Ti2": 1.02, "Ti3": 0.91, "Ti4": 0.94, "Sn1": -0.87, "Sn2": -1.09, "Sn3": -1.39, "Sn4": -1.04}, "mean_basin_volumes_Å3": {"Ti": 13.2, "Sn": 27.2}}, "ground_state": {"method": "r²SCAN", "program": "our DFT code", "energy_above_hull_meV_per_atom": 26, "magnetic_order": "antiferromagnetic", "kind_of_order_is_decided_in_this_method": false}, "notes_on_the_results": {"notes": ["The remaining notes are on the crystal's structure and ground state.", "The crystal lies 26 meV per atom above another structure of this formula, a measured one (COD 1528037) in space group P6_3/mmc.", "The magnetic order is undecided, since the lowest states are too close to rank with confidence. DFT often gives a metal weak moments that the real one lacks, so this one's may not be real."]}, "run_times": {"this_property": ["Our DFT code, r²SCAN single point with Bader charges (44 atoms, 120 k-points, spin-polarised): 14 min on 16 vCPUs (AMD EPYC)."]}}